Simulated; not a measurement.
{"material": "amorphous Ta₆₀Al₂₄Ge₁₆ oxide", "nominal_atomic_percent": {"Al": 7.55, "Ge": 5.03, "O": 68.55, "Ta": 18.87}, "how_its_cells_were_made": "The learned potential PET-MAD-S 1.6 cooled 6 melts of about 99 atoms (starting temperature 3900 to 4400 K) at 85 to 97 K/ps, with its pressure corrected to DFT's, to 45% of their starting temperature, and then to 300 K in a few ps. VASP, in r²SCAN+rVV10 without spin, then relaxed each glass's atoms and volume at 0 K. Springs kept the hot anions from pairing. So fast a quench leaves more disorder than a real glass has, and the composition may really crystallise or unmix.", "cell": "Number 6 of 6. One cell's values scatter about the glass's.", "atoms_in_the_cell": {"Al": 7, "Ge": 5, "O": 68, "Ta": 19}, "structure": {"method": "A learned potential's quench, last relaxed in r²SCAN+rVV10 by our DFT code.", "cubic_cell_side_angstrom": 11.144, "positions_angstrom": {"Al": [[1.32, 10.71, 3.49], [5.72, 4.58, 7.94], [7.07, 5.85, 5.36], [2.61, 1.77, 5.54], [10.03, 6.56, 1.15], [4.4, 1.45, 8.17], [4.12, 4.81, 5.78]], "Ge": [[9.59, 10.6, 4.67], [4.68, 3.22, 10.47], [10.75, 0.57, 1.23], [6.89, 1.72, 6.56], [5.53, 9.86, 7.49]], "O": [[9.95, 2.0, 0.69], [10.36, 0.72, 9.14], [2.41, 5.87, 1.1], [5.88, 4.87, 6.15], [1.25, 2.59, 8.14], [6.32, 6.68, 0.2], [9.86, 6.52, 2.91], [9.06, 7.95, 0.68], [9.63, 10.45, 1.51], [0.82, 2.06, 5.29], [2.17, 9.91, 2.14], [4.23, 4.4, 4.08], [2.81, 2.22, 3.81], [8.22, 3.73, 10.57], [0.39, 7.51, 1.07], [10.84, 4.88, 0.64], [1.89, 3.62, 2.18], [5.74, 2.59, 7.6], [7.12, 0.22, 1.33], [5.35, 4.82, 1.94], [2.71, 0.29, 9.8], [8.71, 6.74, 9.62], [6.84, 11.07, 6.9], [8.71, 0.69, 3.78], [8.45, 5.49, 1.08], [3.29, 6.33, 5.51], [8.46, 1.92, 7.26], [4.56, 10.66, 0.43], [8.81, 9.32, 8.15], [1.14, 2.56, 10.76], [1.32, 5.51, 7.04], [8.46, 9.22, 4.64], [4.02, 5.05, 7.76], [5.57, 9.07, 5.83], [4.2, 7.5, 2.14], [5.77, 1.96, 10.87], [1.19, 10.92, 7.84], [1.97, 4.89, 9.73], [0.8, 11.14, 0.09], [2.67, 8.57, 11.09], [10.21, 3.61, 3.01], [7.75, 0.45, 9.53], [7.72, 2.78, 2.21], [7.7, 7.24, 6.29], [7.03, 9.46, 10.75], [3.56, 3.51, 0.58], [0.56, 1.04, 2.67], [3.67, 2.72, 9.13], [1.66, 7.36, 3.56], [11.02, 9.94, 4.0], [6.55, 2.0, 4.89], [0.86, 4.71, 4.46], [5.23, 0.03, 8.88], [6.38, 6.81, 4.01], [7.0, 5.75, 8.38], [5.7, 4.47, 9.81], [3.79, 9.47, 7.63], [5.18, 1.97, 2.59], [9.8, 10.99, 6.34], [3.52, 0.84, 6.79], [6.88, 8.47, 2.33], [2.29, 11.01, 4.93], [6.24, 8.52, 8.39], [8.41, 4.87, 4.9], [1.57, 8.5, 6.21], [10.66, 6.63, 5.52], [3.06, 3.38, 6.26], [6.27, 10.59, 3.72]], "Ta": [[1.06, 1.19, 9.38], [8.08, 9.37, 1.12], [7.44, 5.5, 10.35], [6.69, 8.86, 4.36], [6.92, 1.19, 3.14], [2.35, 10.16, 6.69], [2.75, 10.34, 0.28], [0.81, 2.94, 3.67], [1.52, 6.79, 5.41], [2.27, 4.26, 7.94], [2.09, 7.6, 1.7], [6.26, 0.14, 10.68], [7.88, 7.69, 8.1], [10.09, 5.38, 4.28], [1.5, 4.31, 0.32], [3.96, 3.38, 2.62], [9.02, 3.57, 1.18], [8.96, 0.17, 8.04], [5.75, 6.61, 2.04]]}}, "density": {"method": "The volume that VASP's r²SCAN+rVV10 gave after the learned potential's quench.", "known_error": "It was 4% from the measured density (root mean square) in 45 oxide glasses and dense films.", "g_per_cm3": 6.09}, "thermal_conductivity": {"method": "Calculated by the harmonic theory of Allen and Feldman, in r²SCAN+rVV10 without spin, by our plane-wave PAW DFT code. That relaxed the cell's atoms again at its volume, to 0.003 eV/Å, and found its force constants by perturbation theory, at 500 eV and Γ. They were interpolated to 4×4×4 wavevectors, with the long-ranged forces of the Born charges. A mode's diffusivity sums its couplings to the others by the heat flux, and we gave that sum's delta function a Gaussian's standard deviation of 1.2 meV, which is four spacings of the lower half of the modes. The modes have Bose–Einstein statistics, and the structure is frozen at every temperature. Anharmonicity, the long free paths of sound waves, any electrons' heat and a film's interfaces are left out.", "known_error": "It usually reads low, and it failed its check on films. For about 55 bulk oxide glasses at room temperature, it gave a median 0.8 of the measured value, and 0.65 to 1.1 for eight in ten. About a quarter of those were measured as diffusivities, which we multiplied by our own heat capacities. For 19 oxide and nitride films the median was 0.8 too, but that range was 0.5 to 1.6, and it predicted the changes between one laboratory's films no better than assuming none. In–Zn and In–Ga–Zn oxides read 0.45 to 0.75, and no oxide of Hf or Zr could be checked. Other temperatures are nearly unchecked, and the cold values can be much lower still, as Si₃N₄'s was at 100 K.", "at_300_k_w_per_m_k": 0.647, "along_x_y_and_z_at_300_k_w_per_m_k": [0.589, 0.622, 0.729], "by_temperature_w_per_m_k": {"100 K": 0.332, "150 K": 0.452, "200 K": 0.537, "250 K": 0.6, "300 K": 0.647, "400 K": 0.709, "500 K": 0.747, "600 K": 0.77}}, "dielectric_response": {"method": "Perturbation theory in r²SCAN+rVV10 by our DFT code, on a shifted 2×2×2 mesh, with the ions' part from the harmonic modes at Γ. One soft mode can dominate that part in a cell.", "known_error": "These weren't themselves checked against measurements. In 356 oxide cells both constants were a median 2% above those of a method in VASP, whose static constant erred by about 25% against measured oxides. That one was 1.6 to 1.8 times too high for five of nine films with much La or Zr, and only 0.4 to 0.6 of the four highest measured constants, those of Nb₂O₅, SrTa₂O₆, LaLuO₃ and a bismuth borate.", "electronic_dielectric_constant": 3.63, "static_dielectric_constant": 13.5, "mean_born_charges_e": {"Al": 3.14, "Ge": 3.75, "O": -2.22, "Ta": 5.79}}, "run_times": ["r²SCAN+rVV10 relaxation, perturbation theory with a field and Allen–Feldman sums in our DFT code (99 atoms): 468 s on 16 vCPUs (AMD EPYC)."]}